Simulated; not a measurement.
{"fragment": "AlH", "formula": "AlH", "face": "NiAl(100)", "about": "Part of a network of reactions for the thermal atomic layer deposition of NiAl on itself. The slab was cut from the crystal at rev-vdW-DF2's lattice (a = 2.881 Å), and is 8.6 Å thick, with its lowest 57% of atoms held and Al outermost. In rev-vdW-DF2 its surface energy is 26% above that of the lowest face that was tried, (110), at chemical potentials midway between those of the film's equilibria with its two neighbouring solids. In rev-vdW-DF2's tests of this slab with Cl, CO and an adatom, a finer k-mesh than the energies' moved an energy of adsorption by up to 0.02 eV (1.4%), a wider cell (where the site was the same) by 0.007 eV (0.4%), and more held layers by 0.03 eV (1.9%), where the percentages are of those energies' mean size.", "method": "Plane-wave PAW DFT. rev-vdW-DF2 made the structures and vibrations, from starts that learned potentials proposed, and r²SCAN+rVV10, optB88-vdW and RPBE are single points on those structures. optB88-vdW is close kin to rev-vdW-DF2, so their agreement shows little, and RPBE has no dispersion, so it binds large fragments too weakly. A star marks what is adsorbed. Each fragment is alone in its cell on a clean face, where a film that grows is crowded and rough. Energies are electronic, with no zero-point energy unless they say so. The slab is Al48Ni36, with its lowest 48 atoms held, in a cell of 1.00 nm² by 25 Å, with a dipole correction. Its k-mesh is 2×2 shifted for structures and 3×3 shifted for energies, which are extrapolated from a Gaussian smearing of 0.2 eV. Each energy had a search for lower electronic states. rev-vdW-DF2's also tested for a magnet, and the other methods have spin only where it found one. Free molecules and solids were relaxed in rev-vdW-DF2 too, in cells and meshes of their own, and each method has one cutoff for them and the slab. Atoms count as bonded within 1.22 times the sum of their covalent radii plus 0.1 Å, and hollows of different stacking aren't told apart. Wavenumbers are with the slab held still, so by the reduced mass the stretch of a bond to one of its atoms is too low, by up to about half where that atom is much the lighter.", "search": "The learned potential PET-MAD relaxed 32 starts, which were made by docking it at random sites. It then tried 16 changes to the lowest. Another learned potential relaxed 48 more starts. DFT relaxed 2 of the proposed structures.", "known_errors": ["Against 9 binding energies of H, O and small molecules on Ru, Rh and Ir, derived from measurements, the mean absolute error was 0.33 eV (29% of the mean size) in rev-vdW-DF2, 0.49 (43%) in r²SCAN+rVV10, 0.33 (29%) in optB88-vdW and 0.29 (25%) in RPBE. In rev-vdW-DF2, all of them were too strong. RPBE's error is mostly that of NH₃ and two alkanes, which it binds too weakly or not at all. In rev-vdW-DF2, 7 differences between them of over 0.2 eV (0.61 on average) were 25% off, and 100% had the right sign. So rev-vdW-DF2 missed our pass mark (0.2 eV and 25%, with differences under 50% off and 85% right in sign). Trends between faces are barely tested. No measured case had a halogen, a precursor or a large ligand, or was on Mo or a compound.", "In all 26 whole reactions that were checked against tabulated enthalpies (of metal halides, carbonyls and RuO₄), all four methods put the way from the gaseous precursor to the film too far uphill, by a mean 1.6 to 1.9 eV a molecule (47% to 57% of the mean size). Their spread doesn't show this error, and how it's shared among the steps is unknown.", "A random 75 early fragments were searched again, about three times as hard and from another seed. In rev-vdW-DF2 that found a state over 0.1 eV lower (3% of a mean formation energy) in 6 of them, by at most 0.8 eV. The larger ones among them had had about 50 to 65 starts on PET-MAD, where later ones have 112."], "formation_energy_eV": {"reaction": "Al(solid) + 0.5 H2(g) → AlH*", "rev-vdW-DF2": -0.77, "r²SCAN+rVV10": -0.74, "optB88-vdW": -0.89, "RPBE": -0.76, "range": "0.15 eV, 19% of their mean size (0.15 eV without RPBE)", "signs": "agree"}, "in_rev-vdW-DF2": {"bonded": "Al to 4 Al", "bonds_to_the_slab_Å": {"Al1–Al(s)": [2.68, 2.68, 2.68, 2.68]}, "own_bonds_Å": {"Al1–H2": 1.6}, "bader_charge_e": 0.17, "bader_charges_e": {"Al1": 0.87, "H2": -0.7}, "work_function_eV": {"clean": 4.22, "with_it": 4.67}, "largest_move_of_a_slab_atom_Å": 0.24, "wavenumbers_cm-1": "169 171 264 389 390 1820", "poses_and_their_eV_above_it_on_the_structures_mesh": [["Al to 4 Al", 0.0], ["Al to 4 Al; H to 1 Al", 0.14]], "structure_Å": "Al1 0.00 0.00 1.92; H2 0.00 0.00 3.52; Al(s) -1.92 -0.38 0.09; Al(s) 0.39 -1.92 0.09; Al(s) 1.92 0.38 0.09; Al(s) -0.39 1.92 0.09"}, "run_times": ["a search for a fragment's poses with the learned potential PET-MAD (86 atoms): 123 s on 16 vCPUs (Intel Xeon).", "relaxations with a learned potential, and not DFT (86 atoms): 5 s on one shared H100.", "rev-vdW-DF2 relaxation of a slab, 3 runs (84 to 86 atoms): 30 to 58 s each on 16 vCPUs (AMD EPYC, Intel Xeon).", "rev-vdW-DF2 single point on a slab, with a search for lower electronic states, 3 runs (84 to 86 atoms): 25 to 516 s each on 16 vCPUs (AMD EPYC, Intel Xeon).", "r²SCAN+rVV10 single point on a slab, with a search for lower electronic states, 2 runs (84 to 86 atoms): 122 to 214 s each on 16 vCPUs (AMD EPYC, Intel Xeon).", "optB88-vdW single point on a slab, with a search for lower electronic states, 2 runs (84 to 86 atoms): 37 to 44 s each on 16 vCPUs (AMD EPYC).", "RPBE single point on a slab, with a search for lower electronic states, 2 runs (84 to 86 atoms): 49 to 58 s each on 16 vCPUs (AMD EPYC, Intel Xeon).", "rev-vdW-DF2 force constants of an adsorbate by finite differences in the DFT code (86 atoms): 195 s on 16 vCPUs (Intel Xeon)."]}